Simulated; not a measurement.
{"formula": "NaCu2AmF8", "space_group": "I422", "property": "effective masses", "method": {"name": "r²SCAN without spin–orbit coupling or phonons, as the bare bands' conductivity masses, averaged over each edge's carriers at 300 K", "program": "The DFT code and BoltzTraP2 26.3.1"}, "notes": ["A carrier's mass is the harmonic mean over directions.", "The distance to the next band is the least at one k-point, among the states within 0.1 eV of the edge.", "A density-of-states mass is that of one band with both spins which would hold as many carriers.", "The moments are held in their order, which a real crystal may have lost at 300 K. Another order, even of nearly the same energy, can halve or double a heavy mass.", "Values are capped at 50 mₑ. A heavier mass is only rough, and the interpolation's noise can make it far too light.", "In reality an actinide's 5f bands are much changed by spin–orbit coupling and by correlation, which are left out, so the figures for any edge that is made of them are only a rough guide.", "Coordinates of k are in the reciprocal axes of the conventional cell.", "The remaining notes are on the crystal's structure and ground state.", "Nearly all the compounds of Am from which the hull is built are copies of like elements' compounds, so a missing competing phase is likelier than usual.", "A partly filled 5f shell has several states in r²SCAN, and a calculation can end in one that is up to 0.1 eV per atom above the lowest, with another gap and another ranking of the magnetic orders. In our tests against measurement, r²SCAN bound trivalent americium too weakly, by about 0.8 eV for each Am atom, and tetravalent by 0.4. So it can make americium divalent where it really isn't.", "The ground state's moments on americium are the spins alone, without the orbital moments that spin–orbit coupling brings. In trivalent americium, the usual kind, the orbital moment cancels the spin, so americium may really have no moment.", "r²SCAN puts the filled 5f levels of americium too high and the empty ones too low, so the real gap may be much wider than r²SCAN's, as it was by 1.5 to 2 eV in our tests of three dioxides.", "The ground state's two gaps alone don't show whether spin–orbit coupling has inverted the bands.", "With spin–orbit coupling a gap in r²SCAN is usually too narrow, unless the bands are inverted, so it needn't be nearer the real one than the gap without.", "r²SCAN can choose the wrong magnetic order, or give one to a crystal that really has none."], "caution": "Some of these results are doubtful; see the notes after them.", "structure": {"cell": {"a": 5.429, "c": 10.436}, "sites": [["Na", "2a", 0, 0, 0], ["Cu", "4d", 0, 0.5, 0.25], ["Am", "2b", 0, 0, 0.5], ["F", "16k", 0.1751, 0.3176, 0.624]], "relaxed_in": "r²SCAN", "starting_structure": "a calculated one, made by putting other elements into a structure from the Materials Project or the Crystallography Open Database, with its cell estimated from like compounds, by learned potentials and a fit to DFT's volumes"}, "values": {"electron_mass_mₑ": 4.6, "electron_masses_by_direction_mₑ": {"in the ab plane": 5.2, "along c": 3.7}, "electron_density_of_states_mass_mₑ": 4.1, "effective_density_of_conduction_states_at_300_K_per_cm3": 2.1e+20, "conduction_bottom_at": "zone-boundary point k = (0.5, 0.5, 0.5)", "distance_to_the_next_conduction_band_of_its_spin_eV": 0.03, "distance_to_the_conduction_bottom_of_the_other_spin_eV": 3.03, "hole_mass_mₑ": "over 50", "hole_masses_by_direction_mₑ": {"in the ab plane": "over 50", "along c": "over 50"}, "hole_density_of_states_mass_mₑ": 27, "effective_density_of_valence_states_at_300_K_per_cm3": 3.5e+21, "valence_top_at": "Γ", "distance_to_the_next_valence_band_of_its_spin_eV": 0.0, "distance_to_the_valence_top_of_the_other_spin_eV": 1.67}, "ground_state": {"method": "r²SCAN", "program": "dft", "energy_above_hull_meV_per_atom": 0, "magnetic_order": "ferrimagnetic"}, "notes_on_the_results": {"notes": ["Spin–orbit coupling, which is left out, takes much of r²SCAN's gap, so the real masses may be far from these, and even several times lighter.", "Holes, whose edge lies at Γ: 130 mₑ in the ab plane and 72 along c, with a harmonic mean of 100. Their density-of-states mass, that of one band with both spins which would hold as many carriers as all their valleys do, is 26.7 mₑ. At the edge's own wavevector, the next band of its spin lies 0.12 eV lower. Among the states within 0.1 eV of the edge, that vertical distance falls to zero. The other spin's edge lies about 1.67 eV lower.", "HSE06 puts the conduction bottom at zone-boundary point k = (0.5, 0.5, 0), so the electrons' masses may differ from these.", "HSE06 puts the valence top near k = (0.2, 0, 1), so the holes' masses may differ from these.", "The gap of these bands, 0.54 eV, is well under HSE06's, 3.25, so their edges may be other states than the real ones, or have other shapes."], "on_the_method": {"known_error": "We have no test on magnets or on bands as narrow as its electrons' and holes', whose masses depend strongly on the functional, and whose real carriers often hop as small polarons."}}, "run_times": {"this_property": ["r²SCAN single point with band energies, 5 runs (12 atoms, 256 k-points, spin-polarised): from 44 s (bands at 45 k-points) to 2.1 min (bands at 320 k-points) on 16 vCPUs, summing to 5.8 min.", "BoltzTraP2, band interpolation and Boltzmann transport (12 atoms, 6 bands, 177 irreducible k-points): 6 s on 4 vCPUs (Intel Xeon).", "Together these used 92 vCPU-minutes."]}}